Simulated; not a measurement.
{"formula": "LaRuRh2B", "space_group": "P4/mmm", "property": "Bader charges", "method": {"name": "r²SCAN, with Bader's analysis of the density", "program": "our DFT code", "known_error": "In our tests on over 100 crystals, our DFT code's and VASP's mean charges of an element differed by 0.01 e in the median, and by about 0.3 e at most, in perchlorates, where our DFT code's match a calculation with all the electrons."}, "notes": ["A Bader charge is not an oxidation state: in a salt it's usually smaller, and in an alloy it also counts how the atoms share the space.", "Our own script averages the atoms' charges, and gives any maximum of the density on a bond between two like atoms of a non-metal or metalloid to those atoms.", "Electrons between the atoms, as in an electride, count as an atom's unless the density has a maximum there."], "values": {"mean_charges_e": {"La": 1.44, "Ru": -0.31, "Rh": -0.45, "B": -0.23}, "mean_basin_volumes_Å3": {"La": 18.0, "Ru": 17.3, "Rh": 17.3, "B": 7.3}}, "structure": {"cell": {"a": 4.246, "c": 4.278}, "sites": [["La", "1a", 0, 0, 0], ["Ru", "1c", 0.5, 0.5, 0], ["Rh", "2e", 0, 0.5, 0.5], ["B", "1d", 0.5, 0.5, 0.5]], "relaxed_in": "r²SCAN", "starting_structure": "a calculated one from the Alexandria database"}, "ground_state": {"method": "r²SCAN", "program": "our DFT code", "energy_above_hull_meV_per_atom": 104, "magnetic_order": "none"}, "run_times": {"this_property": ["Our DFT code, r²SCAN single point with Bader charges (5 atoms, 1,024 k-points): 23 s on 4 vCPUs (Intel Xeon)."]}}